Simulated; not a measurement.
{"formula": "Cu2TcCl6", "space_group": "R-3", "property": "electric field gradients and quadrupole couplings", "method": {"name": "r²SCAN+rVV10", "program": "dft", "known_error": "In our tests on 74 crystals, none a known magnet or with a U, 83 quadrupole couplings lay typically 10% from the measured ones, but small ones can be far off, and in four salts with nearly degenerate d orbitals Fe's Mössbauer splittings were mostly 1.6 to 3 times too large."}, "notes": ["The gradients are for atoms at rest. Vzz is the tensor's principal value of largest size. A coupling is the size of eQVzz/h, for the isotope's tabulated quadrupole moment Q (Stone, IAEA, INDC(NDS)-0833, 2021).", "The gradients are those of the magnetic state, whose order, uneven filling of the orbitals or slight distortion can give a site a gradient or an asymmetry that the structure's symmetry forbids. Where it makes a site's atoms differ, the largest is given. An NQR line leaves out the hyperfine field of that order, which would split it.", "The remaining notes are on the crystal's structure and ground state.", "A non-collinear magnetic order, of which none was calculated, may be lower.", "Without a U, the gap in r²SCAN+rVV10 of a compound with moments on an open d shell can be several times too narrow.", "r²SCAN+rVV10 can choose the wrong magnetic order, or give one to a crystal that really has none."], "caution": "The crystal's structure or ground state is in some doubt; see the notes after the results.", "values": {"sites": {"Cu": {"Vzz_1e21_V_per_m2": 6.53, "asymmetry": 0.04, "Vzz_axis": "along c", "isotope": "63Cu", "quadrupole_coupling_size_MHz": 34.8, "highest_NQR_line_MHz": 17.4}, "Tc": {"Vzz_1e21_V_per_m2": -0.5, "asymmetry": 0.67, "isotope": "99Tc", "quadrupole_coupling_size_MHz": 1.54, "highest_NQR_line_MHz": 0.248}, "Cl": {"Vzz_1e21_V_per_m2": 12.9, "asymmetry": 0.73, "isotope": "35Cl", "quadrupole_coupling_size_MHz": 25.6, "highest_NQR_line_MHz": 13.9}}}, "structure": {"cell": {"a": 6.187, "c": 17.206}, "sites": [["Cu", "6c", 0, 0, 0.2551], ["Tc", "3a", 0, 0, 0], ["Cl", "18f", -0.0173, 0.3019, 0.9192]], "relaxed_in": "r²SCAN+rVV10", "starting_structure": "a calculated one, made by putting other elements into a structure from the Materials Project or the Crystallography Open Database and relaxing it with the learned potential PET-OMat"}, "ground_state": {"method": "r²SCAN+rVV10", "program": "dft", "energy_above_hull_meV_per_atom": 0, "magnetic_order": "antiferromagnetic"}, "notes_on_the_results": {"notes": ["By Löwdin's projections, Cu's d orbitals hold 9.78 electrons, and dxy + dx²−y² − (dxz + dyz)/2 − dz² is −0.09, with z along the axis of Vzz. These counts move charge from anions to cations, so they compare only between sites with like neighbours, and to about 0.03 electron. A positive imbalance makes Vzz more positive, but uneven p orbitals, which aren't counted, often outweigh it.", "The remaining notes are on the crystal's structure and ground state.", "In its magnetic order, a distortion strains the crystal by up to 0.3% and shifts atoms by up to 0.02 Å, which is averaged out in the structure that is given."]}, "run_times": {"this_property": ["r²SCAN+rVV10 single point with electric field gradients (18 atoms, 108 k-points, spin-polarised): 41 s on 16 vCPUs (AMD EPYC).", "r²SCAN+rVV10 single point (18 atoms, 108 k-points, spin-polarised): 37 s on 16 vCPUs (AMD EPYC).", "Together these used 21 vCPU-minutes."]}}